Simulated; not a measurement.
{"formula": "LaTeF", "space_group": "P6_3/mmc", "property": "orbital make-up of the electronic states", "method": {"name": "r²SCAN, with Löwdin's projections of the states", "program": "our DFT code", "known_error": "In our tests on 61 crystals, our DFT code and VASP agreed within 0.05 eV on a centre and 1 point on a share nine times in ten, but another choice of orbitals often changes a share by 10 to 60% of itself, and typically moves a centre by 0.1 eV, or by 0.3 for an early metal's d and 0.7 for a metal's p."}, "notes": ["Our DFT code projects the states on free atoms' orbitals, made orthogonal by Löwdin's method, and our own script averages over energy, so counts and shares are approximate.", "A shell's centre is the mean energy of the middle 80% of its filled states, over all its element's atoms, and its marks are the means around their 10% and 90% points. Its count includes its share of the bonds, so a formally empty shell has one too.", "What a shell has below the lowest energy that is counted, as in the 2s bands of N, O and F, is left out, so its count can be short.", "Energies are from the valence-band top, and states are counted down to −12 eV, or −17 for Te 5s. A shell may have gaps between its marks, so its centre is a mean and needn't be a level. Weight in a distant band can pull a mark far out, and the centre too.", "The shares of the highest filled and the lowest empty state are means over any states that are degenerate with them. Those within 0.3 eV can differ, since a flatter band nearby can outweigh that state.", "The rest of the states lies in shells that aren't named, such as most elements' outer s, or in no orbital, as between the atoms. Most metals' empty p shells aren't projected on, so their neighbours' counts and shares take in part of that weight.", "The d shell of La is wide enough to take in part of the neighbours' states, so its weight in the filled states can be too high.", "The f shell of La is empty in the free atom, so its count is mixed in from other states, and its weight in the filled states depends much on the projection.", "r²SCAN puts the empty f levels of La too low, so their share of the lowest empty states can be too high.", "These states are calculated without spin–orbit coupling, which would split Te 5p.", "The remaining notes are on the crystal's structure and ground state.", "The gap in r²SCAN is typically 20 to 30% too narrow, by our tests.", "With spin–orbit coupling a gap in r²SCAN is usually too narrow, so it needn't be nearer the real one than the gap without."], "values": {"filled_shells": {"La 5d": {"electrons_per_atom": 1.5, "centre_eV": -3.45, "lower_mark_eV": -8.8, "upper_mark_eV": -1.0}, "La 4f": {"electrons_per_atom": 0.2, "centre_eV": -2.52, "lower_mark_eV": -6.2, "upper_mark_eV": -0.7}, "Te 5s": {"electrons_per_atom": 1.7, "centre_eV": -10.13, "lower_mark_eV": -10.4, "upper_mark_eV": -9.7}, "Te 5p": {"electrons_per_atom": 4.6, "centre_eV": -1.6, "lower_mark_eV": -2.6, "upper_mark_eV": -0.7}, "F 2p": {"electrons_per_atom": 5.5, "centre_eV": -5.76, "lower_mark_eV": -6.2, "upper_mark_eV": -4.8}}, "shares_within_0.3_eV_of_the_valence_band_top_percent": {"Te 5p": 81, "La 5d": 9, "F 2p": 5, "La 4f": 3, "the rest": 1}, "shares_within_0.3_eV_of_the_conduction_band_bottom_percent": {"La 5d": 60, "La 4f": 28, "Te 5p": 4, "the rest": 8}, "shares_of_the_highest_filled_state_percent": {"Te 5p": 82, "La 5d": 8, "F 2p": 7, "La 4f": 2, "the rest": 1}, "shares_of_the_lowest_empty_state_percent": {"La 5d": 69, "La 4f": 22, "the rest": 9}}, "structure": {"cell": {"a": 4.312, "c": 9.073}, "sites": [["La", "2c", "1/3", "2/3", 0.25], ["Te", "2a", 0, 0, 0], ["F", "2d", "1/3", "2/3", 0.75]], "relaxed_in": "r²SCAN", "starting_structure": "a calculated one, made by putting other elements into a structure from the Materials Project or the Crystallography Open Database and relaxing it with the learned potential PET-OMat"}, "ground_state": {"method": "r²SCAN", "program": "our DFT code", "energy_above_hull_meV_per_atom": 9, "magnetic_order": "none"}, "notes_on_the_results": {"notes": ["The remaining notes are on the crystal's structure and ground state.", "The crystal lies 9 meV per atom above another structure of this formula, one from OQMD in space group P-6m2."]}, "run_times": {"this_property": ["Our DFT code, r²SCAN single point with density of states (6 atoms, 147 k-points, 1,350-point k-mesh for the density of states): 16 s on 4 vCPUs (AMD EPYC)."]}}